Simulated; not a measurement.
{"material": "amorphous Al₈₂Si₁₈ oxynitride with 50% N", "nominal_atomic_percent": {"Al": 36.09, "N": 27.99, "O": 27.99, "Si": 7.92}, "how_its_cells_were_made": "The learned potential PET-MAD-S 1.6 cooled 6 melts of about 100 atoms (starting temperature 3600 to 4400 K) at 79 to 96 K/ps, with its pressure corrected to DFT's, to 45% of their starting temperature, and then to 300 K in a few ps. VASP, in r²SCAN+rVV10 without spin, then relaxed each glass's atoms and volume at 0 K. Springs kept the hot anions from pairing. So fast a quench leaves more disorder than a real glass has, and the composition may really crystallise or unmix.", "cell": "Number 5 of 6. One cell's values scatter about the glass's.", "atoms_in_the_cell": {"Al": 36, "N": 28, "O": 28, "Si": 8}, "structure": {"method": "A learned potential's quench, last relaxed in r²SCAN+rVV10 by our DFT code.", "cubic_cell_side_angstrom": 10.232, "positions_angstrom": {"Al": [[3.36, 0.19, 3.04], [2.77, 2.04, 8.67], [6.01, 5.64, 7.17], [9.28, 1.06, 2.18], [0.28, 5.75, 1.95], [8.05, 7.29, 3.07], [5.3, 3.79, 9.78], [7.26, 8.32, 8.65], [0.42, 3.91, 7.08], [1.32, 0.2, 0.25], [3.54, 5.56, 5.66], [4.21, 0.99, 5.75], [4.84, 6.84, 9.72], [5.86, 5.02, 2.39], [2.23, 2.56, 5.49], [8.56, 0.46, 9.39], [3.62, 3.14, 3.44], [9.45, 8.69, 1.08], [3.18, 9.02, 8.47], [9.68, 1.22, 6.52], [3.92, 0.8, 0.54], [1.68, 7.31, 0.08], [8.03, 7.7, 5.99], [3.15, 7.29, 3.12], [0.18, 8.74, 8.23], [7.09, 0.49, 6.19], [2.25, 8.59, 5.65], [7.08, 4.77, 4.91], [2.62, 5.05, 8.76], [3.15, 5.25, 1.46], [4.84, 3.26, 7.03], [9.06, 5.95, 7.41], [6.07, 1.85, 3.04], [9.81, 3.44, 4.24], [5.59, 0.56, 8.7], [5.8, 9.17, 3.95]], "N": [[9.36, 7.62, 4.6], [3.31, 2.2, 6.88], [2.68, 0.31, 9.21], [8.85, 7.81, 7.69], [10.22, 4.16, 0.95], [4.56, 2.11, 9.49], [7.64, 1.82, 2.13], [6.54, 8.84, 5.73], [7.89, 9.0, 0.05], [6.52, 4.18, 0.89], [1.06, 5.92, 9.3], [7.58, 5.93, 6.25], [0.41, 2.62, 5.76], [6.98, 8.74, 2.68], [1.93, 6.65, 1.79], [2.19, 6.89, 4.81], [5.05, 9.01, 8.17], [2.52, 3.75, 2.17], [9.15, 4.29, 8.33], [3.14, 1.52, 4.3], [7.79, 2.17, 9.57], [6.23, 3.96, 8.09], [0.58, 8.71, 10.06], [1.49, 3.5, 8.58], [0.28, 5.55, 6.34], [9.73, 9.64, 2.72], [4.04, 8.81, 3.55], [4.01, 5.14, 10.04]], "O": [[5.7, 7.45, 0.83], [3.79, 9.46, 6.05], [9.75, 0.72, 0.5], [3.67, 4.96, 7.35], [9.23, 6.98, 1.77], [8.13, 3.49, 4.49], [5.39, 3.49, 3.32], [8.14, 2.1, 6.93], [4.59, 1.3, 2.19], [4.7, 6.93, 6.24], [2.57, 10.11, 1.53], [7.06, 5.83, 3.43], [1.78, 8.47, 7.39], [5.96, 0.76, 4.48], [3.25, 7.63, 9.56], [9.92, 0.28, 8.02], [4.31, 5.87, 2.7], [5.63, 1.34, 6.87], [8.82, 0.12, 5.36], [7.29, 10.17, 8.09], [6.23, 6.75, 8.57], [0.13, 5.17, 3.69], [1.0, 9.65, 5.06], [2.89, 4.11, 4.85], [0.17, 2.37, 2.85], [5.51, 10.06, 0.32], [1.65, 1.97, 0.52], [5.42, 4.5, 5.7]], "Si": [[0.5, 6.32, 4.9], [0.28, 4.43, 9.52], [9.82, 9.32, 4.33], [5.09, 8.49, 6.58], [7.5, 2.85, 0.85], [6.47, 8.87, 1.05], [7.78, 3.18, 8.19], [1.15, 3.03, 1.6]]}}, "density": {"method": "The volume that VASP's r²SCAN+rVV10 gave after the learned potential's quench.", "known_error": "It was 4% from the measured density (root mean square) in 45 oxide glasses and dense films.", "g_per_cm3": 3.16}, "thermal_conductivity": {"method": "Calculated by the harmonic theory of Allen and Feldman, in r²SCAN+rVV10 without spin, by our plane-wave PAW DFT code. That relaxed the cell's atoms again at its volume, to 0.003 eV/Å, and found its force constants by perturbation theory, at 500 eV and Γ. They were interpolated to 4×4×4 wavevectors, with the long-ranged forces of the Born charges. A mode's diffusivity sums its couplings to the others by the heat flux, and we gave that sum's delta function a Gaussian's standard deviation of 1.6 meV, which is four spacings of the lower half of the modes. The modes have Bose–Einstein statistics, and the structure is frozen at every temperature. Anharmonicity, the long free paths of sound waves, any electrons' heat and a film's interfaces are left out.", "known_error": "It usually reads low, and it failed its check on films. For about 55 bulk oxide glasses at room temperature, it gave a median 0.8 of the measured value, and 0.65 to 1.1 for eight in ten. About a quarter of those were measured as diffusivities, which we multiplied by our own heat capacities. For 19 oxide and nitride films the median was 0.8 too, but that range was 0.5 to 1.6, and it predicted the changes between one laboratory's films no better than assuming none. In–Zn and In–Ga–Zn oxides read 0.45 to 0.75, and no oxide of Hf or Zr could be checked. Other temperatures are nearly unchecked, and the cold values can be much lower still, as Si₃N₄'s was at 100 K.", "at_300_k_w_per_m_k": 1.51, "along_x_y_and_z_at_300_k_w_per_m_k": [1.42, 1.51, 1.61], "by_temperature_w_per_m_k": {"100 K": 0.553, "150 K": 0.901, "200 K": 1.17, "250 K": 1.37, "300 K": 1.51, "400 K": 1.7, "500 K": 1.81, "600 K": 1.87}}, "dielectric_response": {"method": "Perturbation theory in r²SCAN+rVV10 by our DFT code, on a shifted 2×2×2 mesh, with the ions' part from the harmonic modes at Γ. One soft mode can dominate that part in a cell.", "known_error": "These weren't themselves checked against measurements. In 356 oxide cells both constants were a median 2% above those of a method in VASP, whose static constant erred by about 25% against measured oxides. That one was 1.6 to 1.8 times too high for five of nine films with much La or Zr, and only 0.4 to 0.6 of the four highest measured constants, those of Nb₂O₅, SrTa₂O₆, LaLuO₃ and a bismuth borate.", "electronic_dielectric_constant": 3.57, "static_dielectric_constant": 10.7, "mean_born_charges_e": {"Al": 2.75, "N": -2.34, "O": -2.06, "Si": 3.05}}, "run_times": ["r²SCAN+rVV10 relaxation, perturbation theory with a field and Allen–Feldman sums in our DFT code (100 atoms): 241 s on 16 vCPUs (AMD EPYC)."]}